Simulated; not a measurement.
{"formula": "BaSnS2", "space_group": "P2_1/c", "property": "relaxed structure and ground state", "method": {"name": "PBE0", "program": "dft", "in_general": "The crystal is relaxed with density functional theory in a plane-wave PAW code, using PBE0, a hybrid functional with a quarter of exact exchange, with spin. DFT starts from a learned potential's guess (PET-MAD or PET-OMat) where that lies near the starting structure, and from the starting structure too where the guess goes far. A few collinear magnetic orders are tried wherever a moment survives, and the relaxation keeps the starting symmetry unless such an order lowers it. All this is at 0 K, for perfectly ordered crystals, without zero-point energy, spin–orbit coupling, a Hubbard U or long-range dispersion forces. Here r²SCAN relaxes each crystal first and searches its magnetic orders. PBE0 then relaxes it again on a coarser k-mesh, and its energy is corrected to the usual mesh by the change that r²SCAN shows between the two. In HSE06, where we tested it, that leaves an error of about 2 meV per atom in an insulator, and up to 20 in a metal. Where both functionals give a crystal no moments and a gap of over 0.15 eV, and r²SCAN shows that the coarser mesh displaces its structure, that is corrected in the same way.", "caveats": ["Here k is in the reciprocal axes of the conventional cell. PBE0 is meant for wide gaps. In our tests, those that it put under 5 eV were 0.5 eV too wide on average, though ZnO's and AgCl's were a little too narrow."]}, "values": {"volume_Å3_per_atom": 29.57, "density_g_per_cm3": 4.49, "formation_energy_eV_per_atom": -1.443, "band_gap_eV": 2.9, "least_direct_gap_eV": 3.02, "magnetic_order": "none"}, "structure": {"cell": {"a": 6.125, "b": 12.339, "c": 6.294, "beta": 95.85}, "sites": [["Ba", "4e", 0.052, 0.1218, 0.2565], ["Sn", "4e", 0.4669, 0.6317, 0.7115], ["S", "4e", 0.1177, 0.1239, 0.7614], ["S", "4e", 0.4379, 0.6643, 0.1162]], "relaxed_in": "PBE0", "starting_structure": "a measured one from the Crystallography Open Database", "before_relaxation": {"space_group": "P2_1/c", "cell": {"a": 6.085, "b": 12.14, "c": 6.236, "beta": 97.06}, "sites": [["Ba", "4e", 0.0567, 0.1204, 0.2589], ["Sn", "4e", 0.4588, 0.6307, 0.6982], ["S", "4e", 0.1249, 0.1239, 0.7668], ["S", "4e", 0.4301, 0.6619, 0.1084]]}}, "measured": ["Measured at an unlisted temperature: a = 6.085 Å, b = 12.140 Å, c = 6.236 Å and β = 97.06° (Iglesias and Steinfink, Acta Crystallographica B 29, 1480, 1973; COD 2106986). The relaxed volume is 3.5% larger. In the measured cell, the relaxed fractional coordinates put every atom within 0.10 Å of its measured place."], "notes_on_the_results": {"notes": ["Relaxed BaSnS₂: space group P2_1/c, 16 atoms in the primitive cell, 29.57 Å³ per atom, 4.49 g/cm³", "Neighbours: Ba has 6 S at 3.16 to 3.23 Å. Sn has 3 S (1 at 2.53, 1 at 2.59 and 1 at 2.60 Å) [SnS₃ trigonal pyramid]. S1 has 1 Sn at 2.53 Å and 4 Ba (2 at 3.16, 1 at 3.18 and 1 at 3.20 Å). S2 has 2 Sn at 2.59 and 2.60 Å (112° apart) and 2 Ba at 3.19 and 3.23 Å.", "Formation energy: −1.443 eV per atom, from bcc Ba (space group Im-3m), grey Sn (space group Fd-3m) and orthorhombic S₈ (space group Fddd).", "Magnetism: no moments.", "r²SCAN had relaxed the crystal to 29.66 Å³ per atom.", "Band gap (PBE0): 2.90 eV, indirect, from a point near k = (0.48, 0, −0.33) to the zone-boundary point k = (0.5, 0, 0). The least direct gap is 3.02 eV, at the zone-boundary point k = (0.5, 0, 0). On this structure r²SCAN's gap is 1.93 eV, and its least direct gap is 2.02 eV. Here k is in the reciprocal axes of the conventional cell. PBE0 is meant for wide gaps. In our tests, those that it put under 5 eV were 0.5 eV too wide on average, though ZnO's and AgCl's were a little too narrow."]}, "run_times": {"this_calculation": ["r²SCAN single point, 3 runs (16 atoms): from 5 s (12 k-points) to 15 s (18 k-points, spin-polarised) on 4 vCPUs (AMD EPYC), summing to 26 s.", "r²SCAN single point, 3 runs (16 atoms, 84 k-points): 6 to 8 s each on 16 vCPUs, summing to 21 s.", "r²SCAN relaxation, 2 runs (16 atoms): 12 s (18 k-points, 7 steps) and 15 s (84 k-points, 6 steps) on 16 vCPUs.", "r²SCAN relaxation (16 atoms, 12 k-points, 5 steps): 13 s on 4 vCPUs (AMD EPYC).", "PBE0 relaxation (16 atoms, 12 k-points, 6 steps): 72 s on 16 vCPUs (AMD EPYC).", "PBE0 single point (16 atoms, 12 k-points): 14 s on 16 vCPUs (AMD EPYC).", "r²SCAN single point with band energies, 2 runs (16 atoms, 18 k-points): 7 s (bands at 38 k-points) and 8 s (bands at 64 k-points) on 16 vCPUs.", "r²SCAN single point with band energies (16 atoms, 18 k-points, bands at 22 k-points): 13 s on 4 vCPUs (AMD EPYC).", "PBE0 single point with band energies (16 atoms, 18 k-points, bands at 2 k-points): 20 s on 16 vCPUs (AMD EPYC).", "Together these used 49 vCPU-minutes."]}}